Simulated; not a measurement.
{"formula": "C9H6CoN6O2", "space_group": "C2/m", "property": "refractive index and optical absorption", "method": {"name": "r²SCAN+rVV10 by independent particles, moved to HSE06's gap, without excitons, local fields, phonons or spin–orbit coupling", "program": "dft", "known_error": "We have no test on magnets, and in our tests on 54 other crystals with direct gaps over 1.2 eV, it missed the refractive index measured below the gap by 3% on average."}, "notes": ["The onsets share the error of HSE06's gap. In our tests on 44 magnetic insulators of 3d metals, HSE06 missed the measured gap, mostly an edge of absorption, by 0.7 eV on average, and was usually too wide.", "Coordinates of k are in the reciprocal axes of the conventional cell.", "The remaining notes are on the crystal's structure and ground state.", "r²SCAN makes azides too stable beside N₂. So an azide can seem stable though the real one would release energy by giving off N₂.", "Without a U, the gap in r²SCAN+rVV10 of a compound with moments on an open d shell can be several times too narrow.", "r²SCAN+rVV10 can choose the wrong magnetic order, or give one to a crystal that really has none."], "caution": "Some of these results are doubtful; see the notes after them.", "structure": {"cell": {"a": 14.228, "b": 7.04, "c": 11.25, "beta": 117.32}, "sites": [["Co", "4e", 0.25, 0.25, 0], ["C", "4i", 0.1247, 0, 0.3659], ["C", "4i", 0.1312, 0, 0.6169], ["C", "4i", 0.1443, 0, 0.7567], ["C", "8j", 0.1238, 0.1719, 0.4267], ["C", "8j", 0.1272, 0.1705, 0.5517], ["C", "8j", 0.1454, 0.1535, 0.1788], ["O", "8j", 0.151, 0.1596, 0.811], ["N", "4i", 0.1324, 0, 0.244], ["N", "4i", 0.3393, 0, 0.0259], ["N", "4i", 0.4301, 0, 0.1082], ["N", "4i", 0.4827, 0, 0.8114], ["N", "8j", 0.1646, 0.0976, 0.0814], ["H", "8j", 0.12, 0.3055, 0.3773], ["H", "8j", 0.1272, 0.3027, 0.6012], ["H", "8j", 0.1389, 0.2993, 0.2028]], "relaxed_in": "r²SCAN+rVV10", "starting_structure": "a measured one from the Crystallography Open Database"}, "values": {"refractive_index_at_long_wavelengths": 1.83, "electronic_permittivity": 3.36, "refractive_index_at_589_nm": 1.89, "refractive_index_at_589_nm_by_polarisation": {"nearly perpendicular to the bc plane": 1.78, "along b": 1.87, "at 10° from c": 2.01}, "birefringence_at_long_wavelengths": 0.2, "birefringence_at_589_nm": 0.231, "abbe_number": 19, "onset_of_direct_absorption_at_1_per_μm_eV": 3.19, "onset_above_band_gap_eV": 0.08, "onset_of_direct_absorption_at_10_per_μm_eV": 4.96, "direct_absorption_at_589_nm_per_μm": 0, "efficiency_of_an_ideal_solar_cell_0.5_μm_thick_by_direct_absorption_percent": 2.6}, "ground_state": {"method": "r²SCAN+rVV10", "program": "dft", "energy_above_hull_meV_per_atom": 270, "magnetic_order": "ferromagnetic", "kind_of_order_is_decided_in_this_method": false}, "notes_on_the_results": {"notes": ["Every transition is moved up by 1.64 eV, which makes the least direct gap 3.15 eV, as in HSE06. The band gap in HSE06 is 3.12 eV, and without phonons nothing is absorbed between the two.", "The transition across r²SCAN+rVV10's least direct gap, at the zone-boundary point k = (0, 0, 0.5), is forbidden or nearly so: its Kane energy 2|p|²/m is under 0.01 eV. The first transition at that point whose mean Kane energy is 1 eV or more lies 2.10 eV higher.", "The polarisations' onsets lie close together: their spread, from where one reaches 1 per μm to where all do, is 0.01 eV.", "Up to 10 eV, the mean ε₂, smoothed, has peaks of 0.73 at 3.8 eV, 4.5 at 5.8 eV, 4.3 at 6.6 eV and 2.1 at 9.0 eV.", "Sunlight (AM1.5G) offers 1.3 mA/cm² above the band gap of 3.12 eV, of which a film 500 nm thick on a mirror, with no reflection at its front, absorbs 1.0. With only the radiative loss of a perfect absorber with that gap, a film's efficiency would be 2.6%. That is as uncertain as the absorption near the edge.", "The shift exceeds the gap that it corrects, so the strength of the absorption near the edge is uncertain. Where that absorption is strong, the index is uncertain too, even at long wavelengths. In a magnet one shift for all transitions is crude, and those within an ion's own shell, which colour many such crystals, are missing. Local fields would lower the index and the absorption most for light polarised perpendicular to its layers. In our tests on four layered semiconductors, that index less the one within the layers was 0.2 to 0.6 too high, so a large birefringence may be half the real one, and a small one many times too small or of the wrong sign.", "The remaining notes are on the crystal's structure and ground state.", "The magnetic order is undecided, since the lowest states are too close to rank with confidence."]}, "run_times": {"this_property": ["HSE06 single point with band energies (48 atoms, 15 k-points, bands at 5 k-points, spin-polarised): 96 s on 16 vCPUs (AMD EPYC).", "r²SCAN+rVV10 single point with independent-particle optics, 2 runs (48 atoms, 100 k-points, spin-polarised): 2.2 min (1 k-point for the optics, 73 empty bands) and 40 min (129 empty bands) on 16 vCPUs (AMD EPYC).", "Together these used 12 vCPU-hours."]}}